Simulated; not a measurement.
{"formula": "Y2SiO5", "space_group": "P2_1/c", "property": "electric field gradients and quadrupole couplings", "method": {"name": "r²SCAN", "program": "dft", "known_error": "In our tests on 74 crystals, 83 quadrupole couplings of various elements lay typically 10% from the measured ones, and within 25% four times in five, though small ones can be far off."}, "notes": ["The gradients are for atoms at rest. Vzz is the tensor's principal value of largest size. A coupling is the size of eQVzz/h, for the isotope's tabulated quadrupole moment Q (Stone, IAEA, INDC(NDS)-0833, 2021). A site's number counts its element's sites in the structure's order.", "The remaining notes are on the crystal's structure and ground state.", "The gap in r²SCAN is typically 20 to 30% too narrow, by our tests."], "caution": "Some of these results are doubtful; see the notes after them.", "structure": {"cell": {"a": 9.051, "b": 6.872, "c": 6.689, "beta": 106.13}, "sites": [["Y", "4e", 0.0268, 0.1253, 0.2325], ["Y", "4e", 0.3763, 0.1394, 0.0621], ["Si", "4e", 0.2995, 0.5884, 0.0277], ["O", "4e", 0.1153, 0.6352, 0.9922], ["O", "4e", 0.1139, 0.119, 0.94], ["O", "4e", 0.292, 0.0713, 0.3404], ["O", "4e", 0.3747, 0.0487, 0.728], ["O", "4e", 0.3961, 0.7188, 0.5216]], "relaxed_in": "r²SCAN", "starting_structure": "a calculated one from the Open Quantum Materials Database"}, "values": {"sites": {"Y1": {"Vzz_1e21_V_per_m2": -11.3, "asymmetry": 0.29}, "Y2": {"Vzz_1e21_V_per_m2": -9.28, "asymmetry": 0.38}, "Si": {"Vzz_1e21_V_per_m2": 2.8, "asymmetry": 0.86}, "O1": {"Vzz_1e21_V_per_m2": 3.5, "asymmetry": 0.66, "Vzz_axis": "at 12° to its shortest bond (to Si)", "isotope": "17O", "quadrupole_coupling_size_MHz": 2.17, "highest_NQR_line_MHz": 0.606}, "O2": {"Vzz_1e21_V_per_m2": 0.97, "asymmetry": 1.0, "isotope": "17O", "quadrupole_coupling_size_MHz": 0.598, "highest_NQR_line_MHz": 0.158}, "O3": {"Vzz_1e21_V_per_m2": 3.64, "asymmetry": 0.16, "Vzz_axis": "towards a neighbouring Si", "isotope": "17O", "quadrupole_coupling_size_MHz": 2.25, "highest_NQR_line_MHz": 0.672}, "O4": {"Vzz_1e21_V_per_m2": 3.77, "asymmetry": 0.61, "Vzz_axis": "towards a neighbouring Si", "isotope": "17O", "quadrupole_coupling_size_MHz": 2.33, "highest_NQR_line_MHz": 0.657}, "O5": {"Vzz_1e21_V_per_m2": 4.71, "asymmetry": 0.58, "Vzz_axis": "towards a neighbouring Si", "isotope": "17O", "quadrupole_coupling_size_MHz": 2.92, "highest_NQR_line_MHz": 0.827}}}, "ground_state": {"method": "r²SCAN", "program": "dft", "energy_above_hull_meV_per_atom": 12, "magnetic_order": "none"}, "notes_on_the_results": {"notes": ["By Löwdin's projections, O3's p orbital along the axis of Vzz holds 1.64 electrons, and the two across it 1.73 each on average; O4's p orbital along the axis of Vzz holds 1.64 electrons, and the two across it 1.74 each on average; O5's p orbital along the axis of Vzz holds 1.63 electrons, and the two across it 1.76 each on average. These counts move charge from anions to cations, so they compare only between sites with like neighbours, and to about 0.03 electron. In our tests an imbalance of under 0.2 electron followed the gradient poorly.", "Where the asymmetry is near 1, Vzz's sign and axis say little.", "The remaining notes are on the crystal's structure and ground state.", "The crystal lies 12 meV per atom above another structure of this formula, a measured one (COD 1542007) in space group C2/c."]}, "run_times": {"this_property": ["r²SCAN single point with electric field gradients (32 atoms, 96 k-points): 10 s on 16 vCPUs (AMD EPYC).", "r²SCAN single point (32 atoms, 96 k-points): 11 s on 16 vCPUs (AMD EPYC).", "Together these used 5.6 vCPU-minutes."]}}